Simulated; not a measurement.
{"formula": "Ag3PuF8", "space_group": "C2/m", "property": "relaxed structure and formation energy", "method": {"name": "r²SCAN+U (U = 1 eV on Pu)", "program": "dft", "known_error": "On 18 oxides and halides of Np and Pu in our tests, each left out of the fit of its elements' energies, it missed measured formation enthalpies by 0.04 eV per atom on average, but, partly against estimated enthalpies, it put some halides 0.05 to 0.27 too low."}, "notes": ["A learned potential took the relaxation's first steps, and DFT finished it. No distortion of lower symmetry was looked for, except any that an order of spins or orbitals brings, so the crystal may be unstable against one.", "The values with spin–orbit coupling rest on a further run, with no atom moved and the spins started along c. All the others leave it out.", "The hull is built from a list of measured and predicted phases of these elements, in the same method. Most of those were relaxed by a learned potential and then loosely by DFT, which in a few left the potential's cell as it was.", "The energies of the metals with a U, and of O₂, F₂ and Cl₂, each have a shift that is fitted to measured formation enthalpies.", "The density takes Pu's mass number as 244.", "The states at the Fermi level are averaged over about 0.1 eV.", "A label such as Ag1 counts that element's sites, in the structure's order.", "The formation energy is relative to fcc Ag, Pu's fitted energy and F₂'s fitted energy.", "The moments on plutonium are the spins alone, without the orbital moment, which opposes the spin and is usually as large or larger. The real moments on plutonium, and their order, may be quite different, or they may vanish.", "Plutonium has no stable isotope, so this crystal is radioactive.", "The formation energy isn't corrected for spin–orbit coupling.", "r²SCAN+U can choose the wrong magnetic order, or give one to a crystal that really has none."], "caution": "Some of these results are doubtful; see the notes after them.", "values": {"formation_energy_eV_per_atom": -2.35, "energy_above_hull_meV_per_atom": 20, "band_gap_eV": 0.0, "states_at_fermi_level_per_eV_per_atom": 0.46, "unenhanced_sommerfeld_coefficient_mJ_per_K2_per_mol_of_atoms": 1.09, "density_g_per_cm3": 6.93, "volume_Å3_per_atom": 14.37, "magnetic_order": "ferrimagnetic", "kind_of_order_is_decided_in_this_method": true, "net_moment_μB_per_formula_unit": 3.0, "band_gap_with_spin_orbit_eV": 0.0, "states_at_fermi_level_with_spin_orbit_per_eV_per_atom": 0.52, "dimensions_of_bonding": 3, "is_polar": false, "nearest_neighbours_Å": {"Ag–F": 2.19, "Pu–F": 2.22}, "neighbours": {"Ag1": "8 F (2 at 2.19, 4 at 2.45 and 2 at 2.60 Å) [AgF₈ cube]", "Ag2": "8 F at 2.46 to 2.51 Å [AgF₈ cube]", "Pu": "8 F (2 at 2.22, 4 at 2.24 and 2 at 2.40 Å) [PuF₈ cube]", "F1": "3 Ag (1 at 2.19 and 2 at 2.50 Å) and 1 Pu at 2.40 Å", "F2": "1 Pu at 2.22 Å and 3 Ag (2 at 2.46 and 1 at 2.60 Å)", "F3": "1 Pu at 2.24 Å and 3 Ag (1 at 2.45, 1 at 2.47 and 1 at 2.51 Å)"}, "shortest_distances_of_other_pairs_Å": {"Ag–Ag": 3.8, "Ag–Pu": 3.9}, "lowest_mixture_of_other_formulas": [{"formula": "Ag2PuF6", "space_group": "P-62m", "share_of_atoms": 0.75, "formation_energy_eV_per_atom": -2.712, "structure_is_from": "our own calculations"}, {"formula": "AgF2", "space_group": "Pbca", "share_of_atoms": 0.25, "formation_energy_eV_per_atom": -1.342, "structure_is_from": "the Materials Project"}], "energy_above_that_mixture_meV_per_atom": 20}, "structure": {"cell": {"a": 7.835, "b": 7.807, "c": 6.734, "beta": 123.16}, "sites": [["Ag", "2a", 0, 0, 0], ["Ag", "4h", 0, 0.2434, 0.5], ["Pu", "2b", 0, 0.5, 0], ["F", "4i", 0.1342, 0, 0.7874], ["F", "4i", 0.3967, 0, 0.2482], ["F", "8j", 0.125, 0.2658, 0.2281]], "relaxed_in": "r²SCAN+U (U = 1 eV on Pu)", "before_relaxation": {"source": "a guess, made by putting other elements into another crystal's structure, and relaxing or resizing it with learned potentials", "space_group": "I4/mmm", "cell": {"a": 5.563, "c": 11.084}, "sites": [["Ag", "2a", 0, 0, 0], ["Ag", "4d", 0, 0.5, 0.25], ["Pu", "2b", 0, 0, 0.5], ["F", "16m", 0.2313, 0.2313, 0.3835]]}}, "notes_on_the_results": {"notes": ["The crystal's relaxation began in space group I4/mmm with 12 atoms in the primitive cell, and didn't keep that symmetry.", "Through its 8 F, each Ag shares edges with 8 Ag and 4 Pu. Through its 8 F, Pu shares edges with 12 Ag.", "No other structure of this formula was found to lie lower.", "Occupations of the f shells' natural orbitals, out of 1 for each spin, with U = 1 eV on Pu: Pu, majority 0.99 × 2, 0.98 × 2, 0.17, 0.08 × 2 and minority 0.13, 0.06 × 2, 0.04 × 3, 0.03. These 5f orbitals are found without spin–orbit coupling, which would mix them, so the real states are combinations of them.", "The electrons with a U may settle in several states, and this is the lowest that a search found in this cell. The orbitals with a U have less symmetry than the starting structure, and the atoms were free to follow. An order of f orbitals can distort a crystal far more here than it really does.", "Its Fermi level lies about 0.2 eV below a gap of about 1.3 eV, with 1 hole between them for every 12 atoms.", "The crystal comes out as a metal with its U, which suits insulators: a U favours moments, and an order of charges or orbitals that would open a gap can be missed."]}, "run_times": {"relaxation_and_ground_state": ["The learned potential PET-OMat, first guess at the structure, which DFT may not use (12 atoms): 8 s on 4 vCPUs (AMD EPYC).", "r²SCAN+U single point, 11 runs (12 atoms, spin-polarised): from 19 s (32 k-points, light settings) to 88 s (75 k-points) on 4 vCPUs, summing to 7.0 min.", "r²SCAN+U single point, 10 runs (spin-polarised): from 25 s (24 atoms, 48 k-points, light settings) to 2.0 min (24 atoms, 300 k-points) on 16 vCPUs, summing to 8.8 min.", "r²SCAN+U search for the lowest filling of the orbitals, 3 runs (12 atoms, spin-polarised, light settings): from 24 s (18 k-points) to 3.5 min (16 k-points) on 4 vCPUs (Intel Xeon), summing to 5.2 min.", "r²SCAN+U relaxation, 3 runs (spin-polarised): from 5.1 min (12 atoms, 245 k-points, 8 steps) to 14 min (12 atoms, 245 k-points, 25 steps) on 16 vCPUs (Intel Xeon), summing to 34 min.", "r²SCAN+U single point with band energies, 2 runs (12 atoms, 600 k-points, spin-polarised): 81 s (bands at 67 k-points) and 2.6 min (bands at 381 k-points) on 16 vCPUs (Intel Xeon).", "r²SCAN+U single point with density of states (12 atoms, 128 k-points, 1,024-point k-mesh for the density of states, spin-polarised): 61 s on 16 vCPUs (Intel Xeon).", "r²SCAN+U+SOC single point with density of states (12 atoms, 128 k-points, 1,024-point k-mesh for the density of states): 7.3 min on 16 vCPUs (Intel Xeon).", "Together these used 15 vCPU-hours."]}}